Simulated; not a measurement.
{"formula": "Ba2MgBi2", "space_group": "Cmc2_1", "property": "point defect", "of": {"defect": "interstitial H"}, "method": {"name": "r²SCAN+rVV10 supercell at one k-point, searched from several starting structures in PBEsol, corrected for its size, and set against HSE06's band edges", "program": "VASP 6.6.1, with our DFT code for the band edges and the permittivity, and pydefect 0.10.1 for the correction", "known_error": "Hydrogen's levels were 0.07 eV from measured ones on average in eight semiconductors; formation energies were 0.5 eV off for Schottky and Frenkel pairs, nearly all in halides, and a like calculation of neutral oxygen vacancies was 0.8 eV off."}, "notes": ["Charges from +1 to −1 were calculated, in a supercell of 50 atoms whose images lie 12.9 Å apart. There, at one mean-value k-point, away from Γ, VASP relaxed twelve defect structures with PBEsol, and then, with r²SCAN+rVV10, the best at each charge that the defect held. A relaxation stops, often at its first step in the second functional, once it is predicted to gain under 4 meV more in the first or 8 meV in the second, and that gain is counted. One that runs out of steps may have up to 50 meV left. The size correction (after Kumagai and Oba) uses a static permittivity of 16.1 to 16.4 by axis.", "H₂ is taken as no richer than at 1000 K and 1 bar, and all else is at 0 K.", "Only its likeliest places were calculated, so a lower one may have been missed. Only the nearest neighbours are listed, so longer bonds may be left out.", "The remaining notes are on the crystal's structure and ground state.", "The ground state's two gaps alone don't show whether spin–orbit coupling has inverted the bands.", "Without spin–orbit coupling, the gap in r²SCAN+rVV10 of a compound of Pb, Bi or Po can be far wider than the real one, as it is in PbTe and Bi₂Te₃.", "With spin–orbit coupling a gap in r²SCAN+rVV10 is usually too narrow, unless the bands are inverted, so it needn't be nearer the real one than the gap without."], "caution": "Some of these results are doubtful; see the notes after them.", "values": {"host_band_gap_eV": 0.95, "stable_charges": [1, -1], "transition_levels": [{"charges": "+1/-1", "above_valence_band_eV": 0.26, "below_conduction_band_eV": 0.7}], "formation_energy_with_fermi_level_at_valence_band_top_eV": {"+1": 1.03, "-1": 1.55}, "formation_energy_with_fermi_level_in_mid_gap_eV": 1.07, "growth_for_these_energies": {"favours_the_defect": "most", "chemical_potentials_from_elements_at_0_K_eV": {"H": -0.71}, "in_equilibrium_with": ["H₂ gas at 1000 K and 1 bar"]}}, "structure": {"cell": {"a": 4.996, "b": 18.659, "c": 8.538}, "sites": [["Ba", "4a", 0, 0.0325, 0], ["Ba", "4a", 0, 0.205, 0.3254], ["Mg", "4a", 0, 0.4076, 0.148], ["Bi", "4a", 0, 0.1686, 0.7278], ["Bi", "4a", 0, 0.4372, 0.7929]], "relaxed_in": "r²SCAN+rVV10", "starting_structure": "a calculated one from the Open Quantum Materials Database"}, "ground_state": {"method": "r²SCAN+rVV10", "program": "our DFT code", "energy_above_hull_meV_per_atom": 0, "magnetic_order": "none"}, "notes_on_the_results": {"notes": ["Aligned by the mean electrostatic potential, HSE06's valence-band top lies 0.16 eV below r²SCAN+rVV10's, and its conduction-band bottom level with r²SCAN+rVV10's, whose gap is 0.79 eV with the supercell's settings. These values leave out spin–orbit coupling, which narrows the ground state's gap by 0.42 eV. Unless it is said below, a deep level stays put while those edges move, so its depth changes by that edge's shift.", "The level (+1/−1) takes more than one electron at once (negative U), and there the charge 0 lies 0.24 eV higher by a hydrogen-like estimate.", "At a charge of +1, it has 1 Bi at 1.92 Å. At a charge of −1, it has 1 Mg at 1.94 Å and 3 Ba at 2.73 to 2.87 Å.", "Another form of this crystal is 3 meV per atom lower, so this one may be unstable to a distortion that this supercell can't hold."]}, "run_times": {"this_property": ["Our DFT code, r²SCAN single point, 2 runs (10 atoms): 17 s (24 k-points) and 34 s (144 k-points) on 4 vCPUs (AMD EPYC).", "Our DFT code, r²SCAN single point with band energies (10 atoms, 60 k-points, bands at 102 k-points): 25 s on 16 vCPUs (AMD EPYC).", "Our DFT code, r²SCAN single point with band energies (10 atoms, 60 k-points, bands at 11 k-points): 23 s on 4 vCPUs (AMD EPYC).", "Our DFT code, HSE06 single point with band energies (10 atoms, 48 k-points, bands at 2 k-points): 2.0 min on 32 vCPUs (AMD EPYC).", "Our DFT code, r²SCAN single point with band energies (10 atoms, 48 k-points, bands at 4 k-points): 14 s on 4 vCPUs (Intel Xeon).", "Our DFT code, r²SCAN DFPT Γ-point phonons, permittivity and Born charges with their ground state (10 atoms, 60 k-points, 540-point k-mesh for the density and further k-points of its own for the field's response): 3.2 min on 16 vCPUs (AMD EPYC).", "pydefect, finite-size charge corrections, 12 runs: 2 to 3 s each on 4 vCPUs, summing to 27 s.", "Its runs, timed or not, include those on the perfect crystal, and any on an element, but not those behind its hull of competing phases."]}}